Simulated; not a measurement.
{"material": "HfSn on Ga₂AsP(001)", "family": "metallic compounds on III–V and II–VI semiconductors", "design": {"semiconductor": "Ga2AsP", "face": "(001)", "contact": "HfSn"}, "name": "HfSn on Ga₂AsP(001)", "semiconductor": "Ga2AsP", "semiconductor_face": "(001)", "contact": "HfSn", "contact_structure": "relaxed from COD 2310242", "contact_space_group": "P2_13", "spin": "none, so any magnetic order is left out", "terminating_element": null, "segregated_element": null, "method": "Periodic cells of alternating semiconductor and contact, each with two interfaces and its own orientation of the contact, which takes the strain. The learned potential PET-MAD chose each cell's endings and arrangement. Our DFT code then relaxed all but the semiconductor's middle in r²SCAN (PAW, 480 eV). A barrier joins r²SCAN's Fermi level to the bulk's HSE06 band edges through the electrostatic potential in that middle, with spin–orbit coupling in the valence edge. It and the interface energy are means of the cell's two interfaces. The interface energy is against the bulk semiconductor and the strained contact, whose strain energy is the learned potential's, at the chemical potentials given, which are in the middle of any range that is left free, and against the pure element for any added atoms. That with no reservoir has each cell at the potentials that favour it least, of those that the two crystals allow with the difference between the two mixed elements held as given. A relaxation has settled once its forces are under 0.12 eV/Å and the next step promises under 0.03 eV, or once they are under 0.35 eV/Å and two steps have gained under 0.03 eV.", "check_against_measurements": {"summary": "This method failed its comparison with measurements on such contacts. Against 47 published barriers of cleanly laid contacts on III–V crystals, nearly all pure metals and two on an antimony-covered face, it was 0.30 eV off (root mean square), and 0.19 eV too low on average. The difference between two contacts on one crystal was 0.22 eV off, which is worse than the 0.17 eV of predicting none, though the difference between two semiconductors under one metal did beat that. These compounds, the ordered alloys and interface energies are unchecked. So these values are this method's, and aren't known to be a real contact's.", "properties": {}}, "notes": ["arsenic's chemical potential is against its layers as r²SCAN relaxed them, which lie much further apart than in grey arsenic", "every interface is clean and at 0 K; the search lets the outer 3 to 4 Å of each crystal mix, which for a reactive metal can take up most or all of the contact, as that may be only 11 Å thick", "the search is short and can miss the lowest arrangement, and the barriers have no image lowering or band bending", "the k-mesh is shifted to leave out the zone's centre, so states at a band's very edge aren't sampled; a negative barrier means that the Fermi level lies in the band, and its size is rough", "VASP supplied the band edges' small steps from the k-mesh to the true extrema, and the spin–orbit shift", "the two mixed elements' chemical potentials differ as the energies of formation of GaAs and GaP do, or as nearly as the contact allows", "Ga₂AsP is an ordered crystal, which stands for the alloy with equal parts"], "caution": "Some of these results are doubtful; see the notes after them.", "electron_barrier_eV": 0.91, "hole_barrier_eV": 0.9, "hse06_band_gap_eV": 1.81, "interface_energy_J_per_m2": 0.41, "interface_energy_with_no_reservoir_J_per_m2": 0.85, "values_are": "means over the cells", "cells_without_a_result": 0, "barrier_standard_error_eV": 0.11, "barrier_standard_error_is": "from these cells' scatter", "chemical_potentials_against_the_elements_eV": {"Ga": -0.44, "As": -0.44, "P": -0.59, "Hf": -0.36, "Sn": -0.36}, "cells": [{"contact_face": "(100)", "contact_strains_percent": [-1.5, -1.5], "area_angstrom2": 61.8, "formula": "As20Ga36Hf20P21Sn15", "electron_barrier_eV": 0.8, "hole_barrier_eV": 1.01, "interface_energy_J_per_m2": 0.37, "rough_electron_barriers_at_the_semiconductors_upper_and_lower_faces_from_the_field_in_its_middle_eV": [1.01, 0.58], "k_mesh": [4, 4, 1], "largest_force_eV_per_angstrom": 0.091, "relaxation_settled": true, "thickest_mixed_layer_angstrom": 1.7, "contact_atoms": 35, "contact_atoms_over_3.6_angstrom_from_the_semiconductors": 14, "structure_from_the_learned_potential": {"lattice_angstrom": [[7.861, 0.0, 0.0], [0.0, 7.861, 0.0], [3.205, -0.542, 38.456]], "species": ["Sn", "Hf", "Sn", "Hf", "Sn", "Sn", "Hf", "Hf", "P", "Hf", "Hf", "P", "P", "P", "P", "Ga", "Ga", "Ga", "Ga", "As", "As", "As", "As", "Ga", "Ga", "Ga", "Ga", "P", "P", "P", "P", "Ga", "Ga", "Ga", "Ga", "As", "As", "As", "As", "Ga", "Ga", "Ga", "Ga", "P", "P", "P", "P", "Ga", "Ga", "Ga", "Ga", "As", "As", "As", "As", "Ga", "Ga", "Ga", "Ga", "P", "P", "P", "P", "Ga", "Ga", "Ga", "Ga", "As", "As", "As", "As", "Ga", "Ga", "Ga", "Ga", "P", "P", "P", "P", "Ga", "Ga", "Ga", "Ga", "As", "As", "Hf", "Hf", "As", "Hf", "Hf", "Sn", "As", "Hf", "Sn", "Hf", "Sn", "Hf", "Hf", "Sn", "Sn", "Sn", "Sn", "Hf", "Hf", "Hf", "Hf", "Sn", "Sn", "Sn", "Sn", "Hf", "Hf"], "cartesian_positions_angstrom": [[0.454, 3.047, -15.968], [3.288, 4.182, -15.904], [4.476, 6.904, -15.801], [7.202, 0.325, -15.715], [1.404, 6.329, -15.215], [5.356, 2.456, -14.946], [2.484, 1.231, -14.758], [6.525, 5.278, -14.437], [2.561, 3.432, -13.381], [7.81, 2.21, -13.166], [3.455, 5.907, -13.151], [6.311, 7.615, -13.002], [0.897, 4.808, -12.896], [2.125, 0.164, -12.458], [5.85, 3.884, -12.371], [4.224, 0.095, -11.332], [0.092, 7.71, -11.271], [3.868, 3.682, -11.232], [7.646, 4.11, -10.903], [3.875, 5.843, -9.916], [0.025, 1.927, -9.813], [3.991, 1.862, -9.708], [7.834, 6.027, -9.557], [1.963, 1.908, -8.324], [5.782, 5.913, -8.303], [5.955, 1.987, -8.292], [2.019, 5.893, -8.291], [5.87, 0.015, -6.966], [5.894, 3.948, -6.972], [1.978, 7.844, -6.953], [1.981, 3.898, -6.997], [0.0, 0.0, -5.61], [7.861, 3.931, -5.61], [3.93, 7.862, -5.61], [3.93, 3.931, -5.61], [0.0, 1.965, -4.171], [0.0, 5.896, -4.171], [3.93, 1.965, -4.171], [3.93, 5.896, -4.171], [5.896, 1.965, -2.731], [5.896, 5.896, -2.731], [1.965, 1.965, -2.731], [1.965, 5.896, -2.731], [5.896, 0.0, -1.39], [5.896, 3.931, -1.39], [1.965, 7.862, -1.39], [1.965, 3.931, -1.39], [0.0, 0.0, -0.048], [7.861, 3.931, -0.048], [3.93, 7.862, -0.048], [3.93, 3.931, -0.048], [0.0, 1.965, 1.39], [0.0, 5.896, 1.39], [3.93, 1.965, 1.39], [3.93, 5.896, 1.39], [5.896, 1.965, 2.83], [5.896, 5.896, 2.83], [1.965, 1.965, 2.83], [1.965, 5.896, 2.83], [5.896, 0.0, 4.172], [5.896, 3.931, 4.172], [1.965, 7.862, 4.172], [1.965, 3.931, 4.172], [0.0, 0.0, 5.513], [7.861, 3.931, 5.513], [3.93, 7.862, 5.513], [3.93, 3.931, 5.513], [0.056, 1.962, 6.971], [-0.06, 5.888, 7.005], [3.937, 1.977, 6.898], [3.93, 5.888, 6.951], [5.887, 1.948, 8.306], [1.961, 5.829, 8.359], [2.059, 2.012, 8.417], [5.82, 5.929, 8.505], [2.192, 7.825, 9.632], [5.687, 3.814, 9.724], [5.765, 0.119, 9.804], [2.007, 3.945, 9.823], [0.122, 0.224, 10.521], [7.69, 3.819, 10.802], [4.311, 3.097, 11.611], [3.039, 7.7, 11.881], [7.8, 6.11, 11.93], [0.457, 1.88, 12.472], [1.963, 4.503, 12.506], [5.798, 0.53, 12.512], [4.398, 5.604, 12.555], [2.91, 1.797, 13.844], [6.602, 5.547, 14.129], [1.66, 6.88, 14.334], [5.569, 2.885, 14.215], [7.535, 1.0, 15.184], [4.845, 7.621, 15.227], [3.73, 4.756, 15.185], [1.048, 3.723, 15.237], [6.445, 3.629, 16.751], [2.55, 7.613, 17.044], [7.568, 6.402, 16.963], [3.619, 2.46, 16.945], [4.452, 5.602, 17.91], [0.428, 1.756, 17.997], [1.687, 4.573, 18.127], [5.577, 0.593, 18.093], [6.723, 5.712, 19.753], [2.784, 1.753, 19.696], [1.686, 6.9, 19.913], [5.668, 2.962, 19.731], [0.958, 3.73, 20.882], [4.824, 7.684, 20.823], [7.559, 0.878, 20.907], [3.667, 4.784, 20.725]]}, "structure_relaxed_in_r2scan": {"lattice_angstrom": [[7.861, 0.0, 0.0], [0.0, 7.861, 0.0], [3.207, -0.536, 38.488]], "species": ["Sn", "Hf", "Sn", "Hf", "Sn", "Sn", "Hf", "Hf", "P", "Hf", "Hf", "P", "P", "P", "P", "Ga", "Ga", "Ga", "Ga", "As", "As", "As", "As", "Ga", "Ga", "Ga", "Ga", "P", "P", "P", "P", "Ga", "Ga", "Ga", "Ga", "As", "As", "As", "As", "Ga", "Ga", "Ga", "Ga", "P", "P", "P", "P", "Ga", "Ga", "Ga", "Ga", "As", "As", "As", "As", "Ga", "Ga", "Ga", "Ga", "P", "P", "P", "P", "Ga", "Ga", "Ga", "Ga", "As", "As", "As", "As", "Ga", "Ga", "Ga", "Ga", "P", "P", "P", "P", "Ga", "Ga", "Ga", "Ga", "As", "As", "Hf", "Hf", "As", "Hf", "Hf", "Sn", "As", "Hf", "Sn", "Hf", "Sn", "Hf", "Hf", "Sn", "Sn", "Sn", "Sn", "Hf", "Hf", "Hf", "Hf", "Sn", "Sn", "Sn", "Sn", "Hf", "Hf"], "cartesian_positions_angstrom": [[0.452, 3.059, -15.988], [3.296, 4.187, -15.902], [4.44, 6.932, -15.802], [7.169, 0.335, -15.728], [1.352, 6.31, -15.234], [5.348, 2.478, -14.981], [2.469, 1.216, -14.783], [6.504, 5.27, -14.462], [2.569, 3.408, -13.406], [7.817, 2.221, -13.209], [3.412, 5.915, -13.197], [6.303, 7.578, -13.012], [0.901, 4.801, -12.896], [2.095, 0.144, -12.483], [5.862, 3.897, -12.384], [4.219, 0.075, -11.321], [0.076, 7.733, -11.261], [3.862, 3.672, -11.285], [7.643, 4.136, -10.908], [3.907, 5.83, -9.902], [0.029, 1.954, -9.812], [3.98, 1.87, -9.716], [7.84, 6.042, -9.542], [1.968, 1.913, -8.324], [5.793, 5.911, -8.288], [5.948, 1.991, -8.303], [2.04, 5.897, -8.298], [5.873, 0.02, -6.954], [5.895, 3.944, -6.954], [1.981, 7.848, -6.944], [1.98, 3.906, -6.982], [0.0, 0.0, -5.61], [7.861, 3.931, -5.61], [3.93, 7.862, -5.61], [3.93, 3.931, -5.61], [0.0, 1.965, -4.171], [0.0, 5.896, -4.171], [3.93, 1.965, -4.171], [3.93, 5.896, -4.171], [5.896, 1.965, -2.731], [5.896, 5.896, -2.731], [1.965, 1.965, -2.731], [1.965, 5.896, -2.731], [5.896, 0.0, -1.39], [5.896, 3.931, -1.39], [1.965, 7.862, -1.39], [1.965, 3.931, -1.39], [0.0, 0.0, -0.048], [7.861, 3.931, -0.048], [3.93, 7.862, -0.048], [3.93, 3.931, -0.048], [0.0, 1.965, 1.39], [0.0, 5.896, 1.39], [3.93, 1.965, 1.39], [3.93, 5.896, 1.39], [5.896, 1.965, 2.83], [5.896, 5.896, 2.83], [1.965, 1.965, 2.83], [1.965, 5.896, 2.83], [5.896, 0.0, 4.172], [5.896, 3.931, 4.172], [1.965, 7.862, 4.172], [1.965, 3.931, 4.172], [0.0, 0.0, 5.513], [7.861, 3.931, 5.513], [3.93, 7.862, 5.513], [3.93, 3.931, 5.513], [0.064, 1.963, 6.963], [-0.058, 5.893, 6.997], [3.953, 1.977, 6.891], [3.934, 5.888, 6.948], [5.9, 1.944, 8.315], [1.961, 5.842, 8.372], [2.074, 2.022, 8.41], [5.823, 5.924, 8.513], [2.187, 7.851, 9.628], [5.714, 3.812, 9.736], [5.751, 0.107, 9.791], [2.031, 3.944, 9.798], [0.1, 0.223, 10.514], [7.738, 3.793, 10.804], [4.33, 3.108, 11.639], [3.119, 7.731, 11.855], [7.852, 6.149, 11.969], [0.494, 1.867, 12.501], [1.975, 4.46, 12.522], [5.828, 0.542, 12.552], [4.393, 5.576, 12.559], [2.904, 1.786, 13.847], [6.559, 5.555, 14.12], [1.616, 6.882, 14.339], [5.542, 2.859, 14.241], [7.508, 0.99, 15.222], [4.794, 7.623, 15.244], [3.69, 4.76, 15.205], [0.998, 3.748, 15.232], [6.413, 3.616, 16.765], [2.502, 7.621, 17.072], [7.534, 6.376, 16.949], [3.601, 2.45, 16.946], [4.454, 5.606, 17.913], [0.408, 1.77, 18.01], [1.673, 4.571, 18.117], [5.582, 0.584, 18.095], [6.712, 5.696, 19.77], [2.763, 1.739, 19.701], [1.682, 6.884, 19.926], [5.664, 2.936, 19.752], [0.961, 3.758, 20.894], [4.82, 7.707, 20.844], [7.58, 0.891, 20.918], [3.672, 4.797, 20.724]]}}, {"contact_face": "(100)", "contact_strains_percent": [-1.5, -1.5], "area_angstrom2": 61.8, "formula": "As20Ga36Hf22P19Sn18", "electron_barrier_eV": 1.02, "hole_barrier_eV": 0.79, "interface_energy_J_per_m2": 0.44, "k_mesh": [4, 4, 1], "largest_force_eV_per_angstrom": 0.111, "relaxation_settled": true, "thickest_mixed_layer_angstrom": 2.3, "contact_atoms": 40, "contact_atoms_over_3.6_angstrom_from_the_semiconductors": 19, "structure_from_the_learned_potential": {"lattice_angstrom": [[7.861, 0.0, 0.0], [0.0, 7.861, 0.0], [-0.562, 1.374, 39.579]], "species": ["Hf", "Hf", "Sn", "Sn", "Sn", "Sn", "Hf", "Hf", "As", "Sn", "Hf", "Hf", "P", "Sn", "P", "P", "Hf", "Ga", "Ga", "Ga", "Ga", "As", "As", "As", "As", "Ga", "Ga", "Ga", "Ga", "P", "P", "P", "P", "Ga", "Ga", "Ga", "Ga", "As", "As", "As", "As", "Ga", "Ga", "Ga", "Ga", "P", "P", "P", "P", "Ga", "Ga", "Ga", "Ga", "As", "As", "As", "As", "Ga", "Ga", "Ga", "Ga", "P", "P", "P", "P", "Ga", "Ga", "Ga", "Ga", "As", "As", "As", "As", "Ga", "Ga", "Ga", "Ga", "P", "P", "P", "P", "Ga", "Ga", "Hf", "As", "Ga", "Ga", "Hf", "Hf", "As", "As", "Hf", "Hf", "Sn", "Sn", "Sn", "Hf", "Sn", "Hf", "Hf", "Hf", "Sn", "Sn", "Sn", "Sn", "Hf", "Hf", "Hf", "Hf", "Sn", "Sn", "Sn", "Sn", "Hf", "Hf"], "cartesian_positions_angstrom": [[2.951, 3.168, -16.817], [6.91, 7.068, -16.772], [0.299, 4.302, -16.732], [4.163, 0.337, -16.658], [4.708, 5.203, -15.763], [0.965, 1.198, -15.815], [5.952, 2.397, -15.564], [2.023, 6.254, -15.198], [7.455, 6.199, -14.179], [3.494, 2.23, -14.069], [5.168, 7.516, -13.89], [0.735, 3.488, -13.876], [7.098, 1.384, -13.513], [5.772, 4.237, -13.053], [2.77, 7.326, -12.937], [2.085, 5.198, -12.433], [0.393, 7.477, -11.937], [2.035, 1.889, -11.789], [4.766, 0.027, -11.186], [3.912, 4.353, -11.112], [0.017, 3.81, -11.124], [3.837, 2.114, -9.948], [7.806, 1.658, -9.896], [-0.026, 5.874, -9.791], [4.021, 6.158, -9.572], [1.878, 1.94, -8.35], [1.932, 5.924, -8.309], [5.933, 1.946, -8.331], [5.974, 5.894, -8.231], [5.895, 0.01, -6.935], [5.903, 3.901, -6.966], [1.959, 7.874, -6.955], [1.96, 3.921, -6.999], [0.0, 0.0, -5.61], [7.861, 3.931, -5.61], [3.93, 7.862, -5.61], [3.93, 3.931, -5.61], [0.0, 1.965, -4.171], [0.0, 5.896, -4.171], [3.93, 1.965, -4.171], [3.93, 5.896, -4.171], [5.896, 1.965, -2.731], [5.896, 5.896, -2.731], [1.965, 1.965, -2.731], [1.965, 5.896, -2.731], [5.896, 0.0, -1.39], [5.896, 3.931, -1.39], [1.965, 7.862, -1.39], [1.965, 3.931, -1.39], [0.0, 0.0, -0.048], [7.861, 3.931, -0.048], [3.93, 7.862, -0.048], [3.93, 3.931, -0.048], [0.0, 1.965, 1.39], [0.0, 5.896, 1.39], [3.93, 1.965, 1.39], [3.93, 5.896, 1.39], [5.896, 1.965, 2.83], [5.896, 5.896, 2.83], [1.965, 1.965, 2.83], [1.965, 5.896, 2.83], [5.896, 0.0, 4.172], [5.896, 3.931, 4.172], [1.965, 7.862, 4.172], [1.965, 3.931, 4.172], [0.0, 0.0, 5.513], [7.861, 3.931, 5.513], [3.93, 7.862, 5.513], [3.93, 3.931, 5.513], [0.062, 1.996, 6.98], [-0.016, 5.865, 6.928], [3.903, 1.978, 6.967], [3.889, 5.884, 6.958], [5.907, 2.012, 8.318], [5.883, 5.696, 8.342], [1.907, 5.933, 8.4], [1.999, 2.007, 8.519], [6.046, 7.777, 9.416], [2.136, 4.079, 9.84], [1.762, -0.016, 9.849], [5.809, 3.833, 9.89], [3.967, -0.02, 10.421], [0.083, 4.04, 10.843], [6.322, 0.764, 11.765], [3.832, 1.832, 12.049], [7.345, 6.144, 12.183], [2.66, 4.874, 12.145], [1.71, -0.003, 12.613], [5.615, 3.779, 12.66], [4.737, 6.422, 12.678], [0.348, 2.384, 12.767], [0.597, 4.685, 14.22], [4.458, 0.782, 14.416], [7.27, 7.623, 14.542], [3.377, 3.607, 14.588], [2.401, 6.896, 15.41], [5.257, 5.714, 15.484], [6.387, 3.005, 15.496], [1.336, 1.811, 15.495], [2.449, 4.594, 17.185], [6.376, 0.631, 17.177], [7.615, 5.67, 17.163], [3.664, 1.756, 17.263], [0.488, 2.499, 18.241], [4.404, 6.436, 18.28], [1.592, 7.635, 18.361], [5.529, 3.723, 18.372], [0.434, 4.836, 19.954], [4.357, 0.912, 20.016], [7.075, 7.643, 20.048], [3.163, 3.739, 20.043], [2.376, 6.921, 21.158], [6.319, 2.987, 21.147], [5.21, 5.701, 21.211], [1.291, 1.778, 21.105]]}, "structure_relaxed_in_r2scan": {"lattice_angstrom": [[7.861, 0.0, 0.0], [0.0, 7.861, 0.0], [-0.56, 1.363, 39.591]], "species": ["Hf", "Hf", "Sn", "Sn", "Sn", "Sn", "Hf", "Hf", "As", "Sn", "Hf", "Hf", "P", "Sn", "P", "P", "Hf", "Ga", "Ga", "Ga", "Ga", "As", "As", "As", "As", "Ga", "Ga", "Ga", "Ga", "P", "P", "P", "P", "Ga", "Ga", "Ga", "Ga", "As", "As", "As", "As", "Ga", "Ga", "Ga", "Ga", "P", "P", "P", "P", "Ga", "Ga", "Ga", "Ga", "As", "As", "As", "As", "Ga", "Ga", "Ga", "Ga", "P", "P", "P", "P", "Ga", "Ga", "Ga", "Ga", "As", "As", "As", "As", "Ga", "Ga", "Ga", "Ga", "P", "P", "P", "P", "Ga", "Ga", "Hf", "As", "Ga", "Ga", "Hf", "Hf", "As", "As", "Hf", "Hf", "Sn", "Sn", "Sn", "Hf", "Sn", "Hf", "Hf", "Hf", "Sn", "Sn", "Sn", "Sn", "Hf", "Hf", "Hf", "Hf", "Sn", "Sn", "Sn", "Sn", "Hf", "Hf"], "cartesian_positions_angstrom": [[2.936, 3.173, -16.779], [6.918, 7.095, -16.805], [0.268, 4.285, -16.73], [4.159, 0.329, -16.682], [4.725, 5.204, -15.766], [1.012, 1.17, -15.778], [5.982, 2.387, -15.518], [2.044, 6.221, -15.173], [7.506, 6.229, -14.186], [3.587, 2.282, -14.023], [5.2, 7.499, -13.897], [0.79, 3.536, -13.887], [7.265, 1.347, -13.61], [5.832, 4.308, -13.068], [2.797, 7.337, -12.983], [2.074, 5.258, -12.408], [0.442, 7.479, -11.925], [1.992, 1.88, -11.845], [4.816, 0.007, -11.167], [3.943, 4.362, -11.146], [0.014, 3.751, -11.118], [3.846, 2.097, -9.96], [7.735, 1.631, -9.862], [-0.011, 5.837, -9.795], [4.022, 6.151, -9.567], [1.87, 1.938, -8.376], [1.93, 5.917, -8.304], [5.897, 1.963, -8.312], [5.986, 5.898, -8.23], [5.889, 0.015, -6.924], [5.895, 3.916, -6.946], [1.956, 7.875, -6.953], [1.956, 3.914, -6.992], [0.0, 0.0, -5.61], [7.861, 3.931, -5.61], [3.93, 7.862, -5.61], [3.93, 3.931, -5.61], [0.0, 1.965, -4.171], [0.0, 5.896, -4.171], [3.93, 1.965, -4.171], [3.93, 5.896, -4.171], [5.896, 1.965, -2.731], [5.896, 5.896, -2.731], [1.965, 1.965, -2.731], [1.965, 5.896, -2.731], [5.896, 0.0, -1.39], [5.896, 3.931, -1.39], [1.965, 7.862, -1.39], [1.965, 3.931, -1.39], [0.0, 0.0, -0.048], [7.861, 3.931, -0.048], [3.93, 7.862, -0.048], [3.93, 3.931, -0.048], [0.0, 1.965, 1.39], [0.0, 5.896, 1.39], [3.93, 1.965, 1.39], [3.93, 5.896, 1.39], [5.896, 1.965, 2.83], [5.896, 5.896, 2.83], [1.965, 1.965, 2.83], [1.965, 5.896, 2.83], [5.896, 0.0, 4.172], [5.896, 3.931, 4.172], [1.965, 7.862, 4.172], [1.965, 3.931, 4.172], [0.0, 0.0, 5.513], [7.861, 3.931, 5.513], [3.93, 7.862, 5.513], [3.93, 3.931, 5.513], [0.078, 1.998, 6.976], [-0.008, 5.869, 6.922], [3.918, 1.979, 6.971], [3.906, 5.888, 6.955], [5.933, 2.025, 8.341], [5.897, 5.694, 8.361], [1.918, 5.929, 8.396], [2.011, 2.011, 8.536], [6.121, 7.779, 9.432], [2.14, 4.088, 9.835], [1.805, -0.03, 9.842], [5.805, 3.849, 9.92], [4.007, 0.048, 10.361], [0.09, 3.996, 10.865], [6.242, 0.825, 11.793], [3.756, 1.857, 12.068], [7.292, 6.209, 12.117], [2.633, 4.927, 12.159], [1.671, 0.007, 12.629], [5.584, 3.793, 12.727], [4.677, 6.425, 12.681], [0.29, 2.362, 12.764], [0.526, 4.696, 14.129], [4.414, 0.767, 14.435], [7.227, 7.632, 14.54], [3.325, 3.627, 14.609], [2.352, 6.836, 15.408], [5.26, 5.691, 15.475], [6.375, 2.969, 15.512], [1.324, 1.798, 15.498], [2.45, 4.55, 17.24], [6.379, 0.597, 17.218], [7.609, 5.629, 17.144], [3.666, 1.71, 17.267], [0.47, 2.478, 18.254], [4.399, 6.426, 18.281], [1.59, 7.605, 18.346], [5.526, 3.702, 18.379], [0.451, 4.833, 19.959], [4.391, 0.903, 20.043], [7.102, 7.647, 20.061], [3.183, 3.72, 20.092], [2.382, 6.921, 21.174], [6.309, 3.027, 21.194], [5.2, 5.727, 21.194], [1.279, 1.778, 21.132]]}}], "notes_on_the_results": {"notes": ["in cells 1 and 2 the two interfaces together are rich in the semiconductor's anions, as the search could choose among a face's endings and add atoms; a real contact with fewer to draw on could have another barrier", "in all of its cells the two crystals have mixed, so the interface isn't abrupt: the barrier there is that of the mixed layer found, and not of the contact's own crystal and face, and the interface energy includes the heat of that reaction, as far as this thin cell and short search let it go", "the search could add or remove atoms at the chemical potentials given, as if from a reservoir, and the interface energy includes what that gained; had the two crystals been their only source, with pure elements left over or the alloy's proportions shifted, the same cells would give 0.85 J/m², or less if those elements reacted in turn", "along (001) this ordered alloy is a stack of pure planes, and the search tried only three of each face's four endings, so which parent compound's layer meets the contact, and a surplus of up to a plane, may come from that limit or from only a slight preference"]}, "run_times": ["structure search with the learned potential PET-MAD, 2 runs (112 to 115 atoms): 622 to 862 s each on 16 vCPUs (AMD EPYC).", "r²SCAN relaxation in our DFT code, 2 runs (112 to 115 atoms): 87 to 102 s each on 16 vCPUs (AMD EPYC, Intel Xeon).", "r²SCAN single point in our DFT code (112 atoms): 815 s on 16 vCPUs (AMD EPYC).", "r²SCAN single point in our DFT code (115 atoms): 305 s on 16 vCPUs (AMD EPYC)."]}